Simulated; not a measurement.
{"step": "Ge–Ge + HCl → Ge–Cl + H–Ge", "site": "one of the stack's own Ge–Ge bonds", "place": "1.1 Å into the Ge from interface 1, Ge(001) under GeO₂", "stack": "GeO₂ on Ge(001)", "series": ["the reactions of one bond (at Ge89–Ge96, one of the stack's own Ge–Ge bonds) in a stack of GeO₂ on Ge(001), by the reagent"], "model": "The clean cell has 193 atoms and is 11.4 × 11.4 Å in the plane. It repeats 18 Å of Ge and 11 Å of amorphous GeO₂, with no vacuum. In the plane the Ge has r²SCAN's lattice constant (a = 5.677 Å). The film is one small, fully bonded network of about 3.6 g/cm³, which stands in for the glass. The channel's atoms with one, two and three bonds to O number 4, 4 and 0 at interface 1, and 1, 4 and 3 at interface 2. The cell is one of 48 networks that were annealed by switching bonds under a model of springs, with six H atoms on chosen sorts of site. The learned potential PET-MAD relaxed the lowest, and r²SCAN chose among eight for a low energy, a clean gap, a small field in the channel and a usual density. The cell was aged until 47 anneals and pushes with PET-MAD proposed nothing that r²SCAN put 0.01 eV lower. r²SCAN then relaxed its atoms and its period. A real interface has many local structures, and this is only one.", "method": "Plane-wave PAW DFT in our DFT code, with waves that fade out about a cutoff of 510 eV and end at 561, the one k-point (¼, ¼, ¼) and 0.01 eV of Gaussian smearing. A model of springs sketched routes for this step, with its possible partners and the sides from which they meet. PET-MAD and another learned potential followed those, and proposed 2 routes. The meta-GGA r²SCAN took a single point at each one's top, and relaxed the ends of each, with all atoms free in a fixed lattice. It ran a climbing-image nudged elastic band of five inner images on 1 of them. The screened hybrid HSE06 then relaxed that route's ends and band again. The values in the double range-separated hybrid HISS are single points on HSE06's structures. The values in r²SCAN+rVV10 and the GGA RPBE are single points on r²SCAN's structures. The periodic images of each stage's fitted dipole are removed by this study's own model of layered dielectrics. Every functional's start, top and end were solved with a search for lower electronic states. This is one step at one site of one model, and another mechanism can be lower. The energies have no vibrations, tunnelling or temperature.", "known_errors": "Against 10 measured activation energies of H₂'s reaction with dangling bonds and of the H's loss, with zero-point terms, HSE06 was 0.35 eV off on average (16% of their size). That missed our marks, but beat predicting no change between like cases. The others' mean misses were: HISS 0.36 eV (17%), r²SCAN 0.39 eV (18%). At the Si and Ge of a channel, its barriers counted from H₂ in the gas were on average 0.33 eV too low (21%), and its energies to free an H atom 0.48 eV too high (18%). Some of the measured barriers count from H₂ dissolved in the oxide, which could move that first error by 0.1 eV (6%) either way. Those are all in Si, SiGe, SiC or SiO₂, and no other material's, passivant's or step's energy was checked. In 162 cases drawn at random, a wider search from another seed found a top over 0.1 eV lower in r²SCAN for 11, by up to 1.05 eV (65% of its barrier). In 124 cases, VASP's r²SCAN barrier on the same structures differed by 0.01 eV on average (0.9%).", "notes": ["In HSE06 and r²SCAN an atom over 5 Å away moves by over 0.4 Å between the ends, so the energies may include a change in the stack itself.", "In r²SCAN the program warned that an end may lie above its minimum, which would make the barrier from it too low.", "In r²SCAN the path dips at least 0.09 eV under its end on that side of the top, so the barrier from that dip is higher."], "conventions": "The reaction energy is the end's less the start's. Each is this route's own local minimum, with the reactants or the products side by side, and their lowest form can lie well under it. Atoms keep their numbers in the clean stack, but for added ones and the site's own H, which follow those, and z runs across the layers. Each near atom is given in one periodic image, so a bond may cross the cell's edge. An IAO charge is an atom's charge in our DFT code's intrinsic atomic orbitals.", "bonds_in_HSE06": {"broken": ["Ge89–Ge96", "Cl194–H195"], "formed": ["Ge89–Cl194", "Ge96–H195"]}, "barrier_eV": {"HSE06": 1.96, "HISS": 2.21, "r²SCAN": 1.84, "r²SCAN+rVV10": 1.82, "RPBE": 1.71}, "reverse_barrier_eV": {"HSE06": 0.62, "HISS": 0.76, "r²SCAN": 0.54, "r²SCAN+rVV10": 0.53, "RPBE": 0.51}, "reaction_energy_eV": {"HSE06": 1.34, "HISS": 1.45, "r²SCAN": 1.3, "r²SCAN+rVV10": 1.29, "RPBE": 1.2}, "eV over the neutral site alone and HCl in the gas": {"start": {"HSE06": 0.79, "HISS": 0.71, "r²SCAN": 0.52, "r²SCAN+rVV10": 0.21, "RPBE": 1.3}, "top": {"HSE06": 2.75, "HISS": 2.92, "r²SCAN": 2.35, "r²SCAN+rVV10": 2.03, "RPBE": 3.01}, "end": {"HSE06": 2.13, "HISS": 2.16, "r²SCAN": 1.82, "r²SCAN+rVV10": 1.5, "RPBE": 2.5}}, "agreement_of_the_functionals": {"spread_of_the_barrier": "0.50 eV, or 26% of HSE06's barrier", "all_give_the_reaction_energy_one_sign": true}, "paths": {"HSE06": {"distance_along_it_angstrom": [0.0, 1.29, 2.92, 5.4, 7.16, 9.03, 11.2], "uncorrected_energy_eV": [0.0, 0.1, 0.18, 1.97, 1.46, 1.42, 1.34], "lengths_angstrom": {"Ge89–Ge96": [2.5, 2.51, 2.51, 2.93, 3.32, 3.48, 3.68], "Ge89–Cl194": [4.47, 4.45, 4.25, 3.49, 3.24, 2.27, 2.24], "Ge96–H195": [4.14, 4.12, 3.45, 1.81, 1.72, 1.57, 1.55], "Cl194–H195": [1.3, 1.3, 1.29, 1.86, 2.72, 2.61, 2.57]}}, "r²SCAN": {"distance_along_it_angstrom": [0.0, 1.44, 2.85, 4.15, 5.59, 7.51, 9.53], "uncorrected_energy_eV": [0.0, 0.15, 0.7, 1.84, 1.22, 1.38, 1.3], "lengths_angstrom": {"Ge89–Ge96": [2.5, 2.51, 2.56, 2.94, 3.35, 3.44, 3.69], "Ge89–Cl194": [4.48, 4.24, 3.86, 3.5, 3.67, 2.3, 2.26], "Ge96–H195": [4.14, 3.58, 2.55, 1.81, 1.72, 1.58, 1.55], "Cl194–H195": [1.31, 1.29, 1.29, 1.87, 2.85, 2.61, 2.57]}}}, "hydrogen's_vibrations_in_r²SCAN": {"moving_atoms_with_all_others_held": ["H195"], "harmonic_modes_per_cm": {"start": [440, 632, 2511], "top": ["643i", 789, 1234], "end": [520, 905, 1906]}, "zero_point_energy_to_add_eV": {"barrier": {"H": -0.097, "D": -0.068}, "reverse_barrier": {"H": -0.081, "D": -0.057}, "reaction_energy": {"H": -0.016, "D": -0.011}}}, "rates": {"about": "Estimates as (kT/h) exp(−barrier/kT), with any zero-point term above, and with no entropy or tunnelling. They are for atoms that already lie as at that end, so the supply of a reactant isn't in them. A barrier under 0.15 eV has none, nor has a path with no top between its ends, or an end that is held or that lies over a dip. The isotope ratio is from the harmonic partition functions of the modes above. An error of 0.1 eV is a factor of 18 at 125 °C, and of 6 at 400 °C.", "forward at 125 °C": {"log10_per_second": {"HSE06": -10.7, "HISS": -13.8, "r²SCAN": -9.1, "r²SCAN+rVV10": -8.9, "RPBE": -7.5}, "spread_in_decades": 6.3, "rate_over_that_with_D_for_every_moving_H": 2.7}, "forward at 400 °C": {"log10_per_second": {"HSE06": -0.8, "HISS": -2.7, "r²SCAN": 0.1, "r²SCAN+rVV10": 0.2, "RPBE": 1.1}, "spread_in_decades": 3.8, "rate_over_that_with_D_for_every_moving_H": 1.9}, "reverse at 125 °C": {"log10_per_second": {"HSE06": 6.1, "HISS": 4.3, "r²SCAN": 7.1, "r²SCAN+rVV10": 7.2, "RPBE": 7.5}, "spread_in_decades": 3.2, "rate_over_that_with_D_for_every_moving_H": 2.2}, "reverse at 400 °C": {"log10_per_second": {"HSE06": 9.1, "HISS": 8.1, "r²SCAN": 9.7, "r²SCAN+rVV10": 9.8, "RPBE": 9.9}, "spread_in_decades": 1.8, "rate_over_that_with_D_for_every_moving_H": 1.7}}, "electrons_in_HSE06": {"gap of Ge, eV": 0.67, "start": {"iao_charges": {"Cl194": -0.2, "H195": 0.23, "Ge89": 0.46, "Ge96": 0.46}, "localised orbitals over the valence edge of Ge": [{"eV": -3.03, "spin": "both", "filling": 1.0, "largest_shares": {"Cl194": 0.2}}]}, "top": {"iao_charges": {"Cl194": -0.43, "H195": 0.05, "Ge89": 0.54, "Ge96": 0.58}}, "end": {"iao_charges": {"Cl194": -0.28, "H195": -0.14, "Ge89": 0.71, "Ge96": 0.59}}}, "ends_in_HSE06": {"start": [{"atom": "Cl194", "bonds_angstrom": {"H195": 1.302}}, {"atom": "H195", "bonds_angstrom": {"Cl194": 1.302}}, {"atom": "Ge89", "bonds_angstrom": {"O192": 1.792, "Ge86": 2.43, "Ge83": 2.465, "Ge96": 2.504}, "bond_angles_degrees": [101.6, 103.4, 106.4, 106.8, 111.8, 125.6]}, {"atom": "Ge96", "bonds_angstrom": {"O150": 1.768, "Ge88": 2.43, "Ge87": 2.433, "Ge89": 2.504}, "bond_angles_degrees": [105.5, 106.0, 107.4, 110.0, 113.0, 114.5]}], "end": [{"atom": "Cl194", "bonds_angstrom": {"Ge89": 2.245}}, {"atom": "H195", "bonds_angstrom": {"Ge96": 1.554}}, {"atom": "Ge89", "bonds_angstrom": {"O192": 1.798, "Cl194": 2.245, "Ge86": 2.473, "Ge83": 2.619}, "bond_angles_degrees": [83.3, 88.8, 104.6, 118.6, 128.7, 129.8]}, {"atom": "Ge96", "bonds_angstrom": {"H195": 1.554, "O150": 1.756, "Ge88": 2.376, "Ge87": 2.414}, "bond_angles_degrees": [90.6, 103.9, 111.6, 112.5, 112.8, 122.3]}]}, "near_atoms_in_HSE06_angstrom": {"start": {"H195": [-1.16, 1.65, 1.76], "Ge96": [-0.13, -1.44, -0.8], "Ge89": [1.56, 0.4, -0.6], "Cl194": [-1.75, 0.67, 2.39], "O192": [1.43, 1.03, 1.07], "O150": [-0.74, -1.78, 0.82], "Ge87": [-2.01, -0.48, -2.01], "Ge86": [0.73, 2.27, -1.91], "Ge122": [0.02, -2.16, 2.33], "O146": [0.66, -0.81, 3.25], "Ge131": [1.86, 0.28, 2.57], "H98": [-2.51, 1.94, 0.14], "Ge78": [-0.69, 0.99, -3.42], "O182": [-0.84, 3.29, 1.14], "Ge93": [-3.36, 0.87, -0.55], "Ge83": [3.59, -0.59, -1.6], "Ge88": [0.87, -3.38, -1.87], "O141": [3.23, -0.74, 2.18], "Ge94": [-0.37, 3.93, -0.48], "Ge75": [2.29, -1.94, -3.25], "Ge72": [0.81, -0.51, -4.65], "O183": [-3.74, -1.55, 2.23], "Ge97": [-4.58, -0.5, 1.07], "O181": [-2.95, -3.88, 0.78], "Ge127": [-1.11, 4.24, 2.59], "O133": [-1.33, 3.24, 4.0], "O139": [-3.8, 1.96, 4.18], "O158": [4.59, 3.48, 0.99]}, "top, those over 0.1 Å from the start": {"H195": [0.0, 0.0, 0.0], "Ge96": [-0.31, -1.58, -0.83], "Ge89": [1.63, 0.59, -0.55], "Cl194": [-1.28, 0.19, 1.33], "O192": [1.86, 1.17, 1.11], "O150": [-0.1, -2.48, 0.66], "Ge87": [-2.16, -0.39, -1.91], "Ge86": [0.7, 2.38, -1.9], "O146": [0.71, -0.71, 3.15], "Ge131": [2.05, 0.25, 2.58], "H98": [-2.79, 2.1, 0.32], "O182": [-0.83, 3.35, 1.04], "Ge93": [-3.49, 0.96, -0.41], "Ge83": [3.5, -0.64, -1.61], "Ge88": [0.82, -3.32, -2.09], "O141": [3.3, -0.91, 2.18], "Ge94": [-0.42, 4.05, -0.53], "Ge75": [2.27, -1.89, -3.37], "O183": [-3.88, -1.56, 2.29], "Ge97": [-4.71, -0.53, 1.11], "O181": [-3.01, -3.82, 0.84], "O133": [-1.29, 3.08, 3.86], "O139": [-3.67, 1.72, 4.02]}, "end, those over 0.1 Å from the start": {"H195": [0.93, -0.9, -1.04], "Ge96": [-0.34, -1.8, -0.96], "Ge89": [1.83, 1.05, -0.12], "Cl194": [-0.31, 0.75, 0.49], "O192": [2.22, 1.45, 1.59], "O150": [-0.71, -2.25, 0.7], "Ge86": [0.82, 2.5, -1.86], "O146": [0.46, -0.68, 2.93], "Ge131": [1.98, 0.21, 2.82], "H98": [-2.67, 1.82, 0.43], "Ge78": [-0.61, 1.02, -3.27], "O182": [-0.91, 3.49, 1.03], "Ge93": [-3.44, 0.85, -0.46], "Ge83": [3.44, -0.54, -1.44], "Ge88": [0.78, -3.53, -2.14], "O141": [3.19, -0.92, 2.28], "Ge94": [-0.38, 4.14, -0.52], "O183": [-3.67, -1.43, 2.26], "Ge97": [-4.68, -0.56, 1.09], "O181": [-3.18, -3.76, 0.81], "O133": [-1.38, 3.15, 3.83], "O139": [-3.85, 1.99, 3.97]}}, "run_times": ["r²SCAN relaxation in our DFT code (193 atoms): 119 s on 16 vCPUs (AMD EPYC).", "r²SCAN single point with a search for lower states in our DFT code, 4 runs (193 to 195 atoms): 159 to 288 s each on 16 vCPUs (AMD EPYC, Intel Xeon).", "sketches of the reaction's routes from a model of springs: 3 s on 2 vCPUs (AMD EPYC).", "searches for saddles and their ends with a learned potential, and not DFT (195 atoms): 33 s on one shared H100.", "r²SCAN single point in our DFT code, 2 runs (195 atoms): 81 s each on 16 vCPUs (AMD EPYC, AMD EPYC 9755).", "r²SCAN relaxation of a reaction's end in our DFT code, 6 runs (195 atoms): 122 to 484 s each on 16 vCPUs (AMD EPYC, Intel Xeon, Intel Xeon 6975P-C).", "search of the reaction's routes with the learned potential PET-MAD (195 atoms): 330 s on 16 vCPUs (AMD EPYC).", "r²SCAN elastic band in our DFT code (195 atoms): 728 s on 32 vCPUs (AMD EPYC).", "HSE06 relaxation in our DFT code (193 atoms): 317 s on 32 vCPUs (AMD EPYC).", "HSE06 single point with a search for lower states in our DFT code (193 atoms): 48 s on one H200.", "HSE06 relaxation of a reaction's end in our DFT code, 2 runs (195 atoms): 253 to 385 s each on 32 vCPUs (AMD EPYC, AMD EPYC 9755).", "HSE06 elastic band in our DFT code (195 atoms): 158 s on one H100.", "HSE06 single point with a search for lower states in our DFT code, 3 runs (195 atoms): 921 to 1,216 s each on 32 vCPUs (AMD EPYC, Intel Xeon).", "HISS single point with a search for lower states in our DFT code, 3 runs (195 atoms): 795 to 987 s each on 32 vCPUs (AMD EPYC).", "HISS single point with a search for lower states in our DFT code (193 atoms): 60 s on one H200.", "RPBE single point with a search for lower states in our DFT code, 4 runs (193 to 195 atoms): 150 to 323 s each on 16 vCPUs (AMD EPYC, AMD EPYC 9755, Intel Xeon).", "r²SCAN+rVV10 single point with a search for lower states in our DFT code, 4 runs (193 to 195 atoms): 185 to 375 s each on 16 vCPUs (AMD EPYC, Intel Xeon).", "r²SCAN displacements of hydrogen in our DFT code, 3 runs (195 atoms): 283 to 795 s each on 16 vCPUs (AMD EPYC, Intel Xeon)."]}